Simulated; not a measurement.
{"formula": "PuH2CP2O6", "space_group": "C2/m", "property": "a calculation that gave no result", "of": {"calculation": "the phonons' Boltzmann equation", "settings": {"functional": "r2SCAN", "temperature": 300, "grain": 100}}, "method": {"name": "the phonons' Boltzmann equation, for the crystal as relaxed in r²SCAN", "program": "dft"}, "notes": ["The remaining notes are on the crystal's structure and ground state.", "A partly filled 5f shell has several states in r²SCAN, and a calculation can end in one that is up to 0.1 eV per atom above the lowest, with another gap and another ranking of the magnetic orders.", "r²SCAN puts the filled 5f levels of plutonium too high and the empty ones too low, so the real gap may be much wider than r²SCAN's, as it was by 1.5 to 2 eV in our tests of three dioxides.", "r²SCAN can choose the wrong magnetic order, or give one to a crystal that really has none."], "caution": "The crystal's structure or ground state is in some doubt; see the notes after the results.", "structure": {"cell": {"a": 8.258, "b": 13.754, "c": 5.399, "beta": 113.79}, "sites": [["Pu", "4g", 0, 0.2305, 0], ["H", "4i", 0.0942, 0, 0.7581], ["H", "4i", 0.3181, 0, 0.9844], ["C", "4i", 0.2296, 0, 0.7691], ["P", "8j", 0.2429, 0.3846, 0.3641], ["O", "8j", 0.0482, 0.3602, 0.2862], ["O", "8j", 0.1434, 0.12, 0.3329], ["O", "8j", 0.2015, 0.1922, 0.7982]], "relaxed_in": "r²SCAN", "starting_structure": "a calculated one from the Materials Project"}, "ground_state": {"method": "r²SCAN", "program": "dft", "energy_above_hull_meV_per_atom": 67, "magnetic_order": "ferromagnetic", "kind_of_order_is_decided_in_this_method": false}, "notes_on_the_results": {"notes": ["The conductivity isn't settled, since in 2 of the first 2 pairs of displaced supercells the electrons settled with other magnetic moments than the crystal's at rest.", "The remaining notes are on the crystal's structure and ground state.", "The ground state's moments on plutonium are the spins alone, without the orbital moments that spin–orbit coupling brings. The real moments on plutonium, and their order, may be quite different, or they may vanish.", "The magnetic order is undecided, since the lowest states are too close to rank with confidence.", "The gap depends on the order: in r²SCAN and on the same k-points, another state, with opposed spins and no net moment, has a gap that is 0.13 eV wider.", "A distortion to a lower symmetry strains the crystal by up to 1.0% and shifts atoms by up to 0.06 Å, which is averaged out in the structure that is given."]}, "run_times": {"this_calculation": ["Drawing of randomly displaced supercells: 4 s on 4 vCPUs (Intel Xeon).", "r²SCAN single point, with its SCF unconverged, 5 runs (4 k-points, spin-polarised): from 16 min (144 atoms) to 2.8 h (240 atoms) on 16 vCPUs (AMD EPYC), summing to 5.7 h.", "r²SCAN single point, with its SCF unconverged (240 atoms, 4 k-points, spin-polarised): 2.0 h on 32 vCPUs (Intel Xeon).", "r²SCAN single point, 3 runs (4 k-points, spin-polarised): from 61 min (144 atoms) to 4.4 h (240 atoms) on 32 vCPUs, summing to 6.6 h.", "Together these used 366 vCPU-hours."]}}